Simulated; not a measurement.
{"formula": "SrO2", "space_group": "Pnma", "property": "lattice thermal conductivity", "of": {"temperature_K": 300}, "method": {"name": "harmonic phonons by finite displacements in r²SCAN", "program": "Our DFT code for the forces and phonopy 4.13 for the interpolation, with our own scripts for the force constants and sums", "known_error": "In our tests of r²SCAN, 11 of 136 crystals with a measured structure had an imaginary mode, and in 7 crystals whose lowest mode was at 20i to 73i cm⁻¹, VASP's lay within 9 cm⁻¹ of it."}, "notes": ["Wavevectors q are in the reciprocal axes of the conventional cell.", "The remaining notes are on the crystal's structure and ground state.", "The crystal's structure is within 0.1 Å of space group Immm.", "The gap in r²SCAN is typically 20 to 30% too narrow, by our tests."], "caution": "The crystal's structure or ground state is in some doubt; see the notes after the results.", "structure": {"cell": {"a": 8.462, "b": 4.896, "c": 4.402}, "sites": [["Sr", "4c", 0.125, 0.25, 0.2427], ["O", "4c", 0.3705, 0.25, 0.574], ["O", "4c", 0.3798, 0.25, 0.9135]], "relaxed_in": "r²SCAN", "starting_structure": "a calculated one from the Materials Project"}, "values": {"conductivity_W_per_m_K": null}, "ground_state": {"method": "r²SCAN", "program": "our DFT code", "energy_above_hull_meV_per_atom": 23, "magnetic_order": "none"}, "notes_on_the_results": {"notes": ["No conductivity was calculated, since the Boltzmann equation needs every phonon to be real.", "There are imaginary modes at 1 of the 9 wavevectors that were calculated. The lowest calculated mode is 26i cm⁻¹ at q = (1/2, 0, 0). It has 68% of its kinetic energy on Sr and 32% on O, and moves the atoms mostly along c. O moves furthest. So the crystal would distort at 0 K, unless zero-point motion prevents it. Heat can make such a structure stable, which harmonic phonons can't show.", "The remaining notes are on the crystal's structure and ground state.", "The crystal's relaxation moved far from the starting structure.", "The crystal lies 23 meV per atom above another structure of this formula, one from OQMD in space group C2/c.", "Another structure of this formula, a measured one (COD 1010114) in space group I4/mmm, lies 13 meV per atom below the crystal."]}, "run_times": {"this_property": ["Our DFT code, r²SCAN single point, 13 runs (12 atoms, 128 k-points): 13 to 20 s each on 4 vCPUs (AMD EPYC), summing to 3.8 min.", "Our DFT code, r²SCAN single point, 56 runs: from 10 s (24 atoms, 64 k-points) to 39 s (48 atoms, 32 k-points) on 16 vCPUs (AMD EPYC), summing to 16 min.", "Our DFT code, r²SCAN DFPT permittivity and Born charges with their ground state (12 atoms, 72 k-points, 72-point k-mesh for the density and further k-points of its own for the field's response): 10 s on 16 vCPUs (AMD EPYC).", "phonopy, phonon spectrum and thermal properties from given force constants (12 atoms): 3 s on 4 vCPUs (AMD EPYC).", "phonopy, phonon density of states from given force constants (12 atoms): 2 s on 4 vCPUs (AMD EPYC).", "Together these used 4.7 vCPU-hours."]}}